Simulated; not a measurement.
{"formula": "PbMn2Br6", "space_group": "C2/m", "property": "magnetic ordering temperature, exchange couplings and magnons", "method": {"name": "r²SCAN+U+rVV10 (U = 1.7 eV on Mn) fit to collinear orders' energies, with a classical Monte Carlo", "program": "The DFT code and UppASD 6.0.2", "known_error": "On oxides and fluorides with a U it was mostly too low, and came within a quarter of the measured ordering temperature for 7 of 9 in our first test but only 1 of 11 in a second, where it gave 0.1 to 2 times the measured one, and it was far too high for a ferromagnetic iodide."}, "notes": ["The couplings are from the energies of collinear orders, with the relaxed crystal held. 14 runs were made, in cells of up to 18 atoms. The k-meshes have 18 to 36 points.", "The magnons are from linear spin-wave theory without anisotropy.", "The Curie–Weiss temperature is much rougher than an ordering temperature, and can have the wrong sign where couplings compete.", "A coupling's neighbours are the number of such pairs that an atom of its first site has, on average.", "The model lacks the coupling between spins two steps apart along a row of neighbours that repeats every 3.99 Å. Where other fits of ours had such a coupling, it made 23 of 149 otherwise stable orders unstable, so a spiral isn't ruled out for the crystal.", "With the same couplings, quantum spins S would have mean-field and Curie–Weiss temperatures (S + 1)/S times as large as these classical ones.", "With a U the couplings and magnons may still be too strong. Classical spins order too low, which can hide that in the temperature.", "The values leave out spin–orbit coupling.", "The remaining notes are on the crystal's structure and ground state.", "In our tests on five chlorides and bromides, the gap in r²SCAN with a U was up to 1.5 eV too narrow.", "With spin–orbit coupling a gap in r²SCAN+U+rVV10 is usually too narrow, so it needn't be nearer the real one than the gap without.", "r²SCAN+U+rVV10 can choose the wrong magnetic order, or give one to a crystal that really has none."], "caution": "Some of these results are doubtful; see the notes after them.", "structure": {"cell": {"a": 16.864, "b": 3.991, "c": 8.116, "beta": 99.77}, "sites": [["Pb", "2a", 0, 0, 0], ["Mn", "4i", 0.3292, 0, 0.6557], ["Br", "4i", 0.1681, 0, 0.5731], ["Br", "4i", 0.1797, 0, 0.119], ["Br", "4i", 0.491, 0, 0.7213]], "relaxed_in": "r²SCAN+U+rVV10 (U = 1.7 eV on Mn)", "starting_structure": "a calculated one from the Alexandria database"}, "values": {"neel_temperature_K": 7.0, "mean_field_temperature_K": 14, "curie_weiss_temperature_K": 9.8, "model_keeps_the_order": true, "magnon_bandwidth_meV": 2.1, "fastest_magnon_speed_km_per_s": 0.27, "slowest_magnon_speed_km_per_s": 0.02, "mean_spins_with_what_they_induce_μB": {"Mn": 5.0}, "chief_couplings": [{"pair": "Mn–Mn", "distance_Å": 3.9, "neighbours": 2, "spins": "parallel", "J_meV": 1.06}, {"pair": "Mn–Mn", "distance_Å": 3.99, "neighbours": 2, "spins": "parallel", "J_meV": 0.57}, {"pair": "Mn–Mn", "distance_Å": 6.67, "neighbours": 1, "spins": "opposed", "J_meV": 0.23}, {"pair": "Mn–Mn", "distance_Å": 6.89, "neighbours": 2, "spins": "parallel", "J_meV": -0.07}, {"pair": "Mn–Mn", "distance_Å": 7.31, "neighbours": 1, "spins": "opposed", "J_meV": -0.28}, {"pair": "Mn–Mn", "distance_Å": 7.77, "neighbours": 2, "spins": "opposed", "J_meV": -0.27}]}, "ground_state": {"method": "r²SCAN+U+rVV10", "program": "dft", "energy_above_hull_meV_per_atom": 31, "magnetic_order": "antiferromagnetic"}, "notes_on_the_results": {"notes": ["They are fitted to E = −Σ J e·e over pairs of unit vectors, so a positive J favours parallel spins. There are 6 couplings, out to 7.8 Å, which take in those of longer bonds. The fit has no separate term for one bond within that reach, at 6.86 Å, so its coupling is either missing or taken in by others. The fit misses the energies by 0.09 meV per spin, where those energies span 2.7 meV per spin. So large a misfit could hide weak couplings that matter, so the results are rough.", "All of one atom's couplings add up to: Mn +3.71 meV. In such a sum each counts as positive where it favours this order. In the model, parallel spins lie 0.59 meV per spin above this order, with the structure held.", "In the model this order is stable against every small turn, so no spiral, canting or other order lies lower.", "In one direction its order has next to no stiffness, since its layers or chains are hardly coupled or since couplings cancel, and a lone layer or chain of such spins never quite orders. So the Monte Carlo's figure is only an estimate: the temperature at which the order spreads across the finite sample that was simulated, or across one of its layers. Whether and where the real crystal orders would depend on its anisotropy and on quantum fluctuations, which are left out."]}, "run_times": {"this_property": ["r²SCAN+U+rVV10 single point, 12 runs (18 atoms, spin-polarised): from 3 s (18 k-points) to 12 s (24 k-points) on 16 vCPUs, summing to 1.9 min.", "r²SCAN+U+rVV10 single point, 2 runs (9 atoms, 36 k-points, spin-polarised): 11 to 14 s each on 4 vCPUs (Intel Xeon).", "UppASD, classical Heisenberg Monte Carlo temperature scan with the model's ground state and spin waves (4 spins and 20 couplings per cell, supercells of some thousands of spins): 24 s on 16 vCPUs (AMD EPYC).", "Together these used 39 vCPU-minutes."]}}